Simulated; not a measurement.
{"formula": "Li2ZnSnSe4", "space_group": "Pc", "property": "an insulator's gap by self-consistent GW, with excitons in the screening", "method": {"name": "QSGW with the vertex, starting from the crystal as relaxed in r²SCAN", "program": "VASP 6.6.1; our DFT code", "as_run": ["QSGW with the vertex, by VASP on top of our DFT code's G₀W₀, on the structure that r²SCAN relaxed in our DFT code, without spin–orbit coupling or phonons. Starting from HSE06, the levels and orbitals are iterated in both G and the screening, first plainly and then with the attraction between electrons and holes in the screening."], "by_quantity": ["band gap, least direct gap: QSGW with the vertex"], "in_general": "Quasiparticle self-consistent GW, with a vertex that adds the attraction between electrons and holes to its screening, and so removes most of plain QSGW's excess. A like method missed measured gaps by 0.3 eV on average over 101 crystals (Großmann and colleagues, 2025). Spin–orbit coupling and phonons, which both narrow gaps, are left out. Our DFT code calculates the first step and VASP the further cycles. Our own scripts extrapolate the first step in plane waves and k-points, add the cycles' change, corrected for their coarse mesh, and interpolate onto denser bands.", "caveats": ["The vertex's step is from 4 k-points, with 52 filled bands and 48 empty ones. The numerical error is about ±0.24 eV, its largest part from the vertex's bands and cycles."]}, "notes": ["QSGW with the vertex, by VASP on top of our DFT code's G₀W₀, on the structure that r²SCAN relaxed in our DFT code, without spin–orbit coupling or phonons. Starting from HSE06, the levels and orbitals are iterated in both G and the screening, first plainly and then with the attraction between electrons and holes in the screening.", "The attraction between electrons and holes makes the electrons screen more strongly, and that is what narrows the gap."], "structure": {"cell": {"a": 6.732, "b": 7.068, "c": 10.738, "beta": 128.78}, "sites": [["Li", "2a", 0, 0.1598, 0], ["Li", "2a", 0.2534, 0.335, 0.755], ["Zn", "2a", 0.7475, 0.3249, 0.2509], ["Sn", "2a", 0.4995, 0.1729, 0.5028], ["Se", "2a", 0.1166, 0.1822, 0.4982], ["Se", "2a", 0.382, 0.3277, 0.2515], ["Se", "2a", 0.6275, 0.1673, 0.0086], ["Se", "2a", 0.8689, 0.3455, 0.7507]], "relaxed_in": "r²SCAN", "starting_structure": "a measured one from the Crystallography Open Database"}, "values": {"band_gap_by_QSGW_with_the_vertex_in_eV": 3.3, "least_direct_gap_by_QSGW_with_the_vertex_in_eV": 3.3}, "notes_on_the_results": {"notes": ["Band gap by QSGW with the vertex: 3.30 eV, direct, at Γ.", "Between the two edge states HSE06 gives a gap of 2.58 eV, one step of GW from it gives 3.30, QSGW gives 3.63 and QSGW with the vertex gives 3.30.", "Spin–orbit coupling narrows r²SCAN's gap by 0.10 eV, which isn't included."], "on_the_method": {"uncertainty_of_the_calculation": {"band gap": "0.24 eV"}}}, "run_times": {"this_calculation": ["Our DFT code, G₀W₀@HSE06 quasiparticle energies with their ground state, 2 runs (16 atoms, 1,000 bands, 100 eV screening cutoff): 71 s (8 k-points) and 96 s (16 k-points) on 16 vCPUs.", "Our DFT code, G₀W₀@r²SCAN quasiparticle energies with their ground state, 2 runs (16 atoms, 2 k-points): 12 s (1,000 bands, 100 eV screening cutoff) and 21 s (1,085 bands, 105 eV screening cutoff) on 4 vCPUs (AMD EPYC).", "Our DFT code, G₀W₀@r²SCAN quasiparticle energies with their ground state (16 atoms, 2 k-points, 2,029 bands, 165 eV screening cutoff): 20 s on 16 vCPUs (AMD EPYC).", "Our DFT code, G₀W₀@r²SCAN quasiparticle energies with their ground state (16 atoms, 2 k-points, 3,904 bands, 260 eV screening cutoff): 26 s on 60 vCPUs (AMD EPYC).", "Our DFT code, r²SCAN single point with band energies (16 atoms, 36 k-points, bands at 3 k-points): 34 s on 4 vCPUs (Intel Xeon).", "Our DFT code, r²SCAN+SOC single point with band energies (16 atoms, 36 k-points, with a search for the band edges over many further k-points): 34 s on 16 vCPUs (AMD EPYC)."]}}